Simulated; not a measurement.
{"material": "A free film of tetragonal (P4₂/nmc) ZrO2 with (001) faces, 6 layers of cations thick, at its crystal's own lattice, with 2 × (H2O taken up) on each face of the cell", "series": ["A free film of tetragonal (P4₂/nmc) ZrO2 with (001) faces, 6 layers of cations thick, at its crystal's own lattice, with both faces ended alike. What changes is the ending.", "A free film of a compound in the phase tetragonal (P4₂/nmc) with (001) faces, 6 layers of cations thick, at its crystal's own lattice, with 2 × (H2O taken up) on each face of the cell. What changes is the compound.", "A free film of ZrO2 with faces that come from the fluorite cube's {100}, 6 layers of cations thick, at its crystal's own lattice, with 2 × (H2O taken up) on each face of the cell. What changes is the phase and its face.", "A free film of tetragonal (P4₂/nmc) ZrO2 with (001) faces, 6 layers of cations thick, at its crystal's own lattice, with n × (H2O taken up) on each face of the cell. What changes is the number n.", "A free film of tetragonal (P4₂/nmc) ZrO2 with (001) faces, at its crystal's own lattice, with 2 × (H2O taken up) on each face of the cell. What changes is the thickness."], "method": "Plane-wave PAW DFT in VASP 6.6.1, with static nuclei and a 600 eV cutoff, on a neutral periodic film of Zr12O28H8 with 14 Å of vacuum and a dipole correction. It was cut from the crystal's r²SCAN+rVV10 structure (indexed on a cell of 3.595, 3.595 and 5.204 Å at 90.0°, 90.0° and 90.0°), with a face of 5.084 × 5.084 Å at 90.0°. Energies are on a 2×2 k-mesh that is shifted off Γ. Levels are on a 2×2 one with Γ, which can miss a band's edge, and so are HSE06's energies, as differences from r²SCAN+rVV10's. One-shot HSE06 is HSE06's energy and levels on r²SCAN+rVV10's orbitals, without self-consistency. There is no vibrational energy, substrate or electrode. The learned potential PET-MAD, with an electrostatic term of ours, relaxed 543 arrangements of a face on 1 cut of the crystal, with the inside held, and then 94 whole films. It also relaxed 36 starts made from the forms that like films take at another thickness or strain, in a smaller cell or in a like compound, or with one of its own faces on both sides. This film comes from such a start. With steps from PET-MAD, r²SCAN+rVV10 relaxed 12 structures, and this is the lowest that keeps the phase. The others ended +0.08, -0.30, -0.38, -0.38, +0.40, -0.71, -0.83, -0.84, -0.85, -0.85 and -0.95 eV from it. One that only DFT keeps may have little or no barrier against leaving its phase. No larger cell was searched, and no other phase unless this film or a like one fell into it. Every atom was free, with no symmetry. The other functionals' values are single points on that structure and on its crystal's. By our own marks, a film keeps its phase if at most a twentieth of its middle layers' bonds break, as few are new, and as vectors they lie within 0.3 Å of the crystal's on average, and keep 40% of the differences between their lengths. A bond that moves by over 1.2 Å counts as broken.", "known_errors": ["r²SCAN+rVV10's adsorption energies of water, with no vibrations, against 10 heats measured on oxides' powders: 39% off on average (our mark is 25%), and 10 are too large in size; the changes between them are 59% off (mark 50%), and 26 of 33 go the right way. This missed our marks.", "r²SCAN+rVV10's adsorption energies of water and ammonia, with no vibrations, against 6 from thermal desorption off single faces of TiO2 and MgO: 24% off on average (our mark is 25%), and 5 are too large in size; the changes between them are 40% off (mark 50%), and 6 of 6 go the right way. This met our marks.", "r²SCAN+rVV10's surface energies with water, against 7 measured on powders: 62% off on average (our mark is 25%), and 0 are too large in size; the changes between them are 92% off (mark 50%), and 13 of 17 go the right way. This missed our marks.", "The crystals' ionisation energies in HSE06, one-shot or self-consistent, against 9 from photoemission on oxides and GaN: 7% off on average (our mark is 10%), and 3 are too large in size; the changes between them are 71% off (mark 50%), and 24 of 27 go the right way. This missed our marks.", "A search with twice the effort, from another seed, found a lower form, by over 0.02 J/m², in 3 of 34 films with an ending or moved ions that keep their phase. The largest gain was 0.09 J/m², or 8% of their mean surface energy.", "The records give the forms so found, but a film with no such start may have missed as much.", "With hydrogen on the faces, the levels depend on which of several nearly tied arrangements is lowest. In 33 of our first 94 watered films with several forms, those within 0.1 eV of each other differed by over 0.5 eV in the vacuum's step, and by up to 1.9 eV, or 30% of an ionisation energy.", "In PBEsol, Quantum ESPRESSO's energies for each area differ from VASP's by 1.1% on average, in 82 of our bare films.", "On average over the 319 of our bare ZrO2 films that had both, one-shot HSE06 differs from self-consistent HSE06 by 0.2% in the energy for each area, +0.05 eV (+0.6%) in the ionisation energy and +0.12 eV (+2.4%) in the gap."], "doubts": ["Some of these results are doubtful; see the notes after them."], "thickness_at_the_crystal's_density_nm": 1.56, "r²SCAN+rVV10_phase": "Of the 48 bonds that its middle has as cut, it has broken 0, and it has made 0 new. As vectors they lie 0.06 Å from the crystal's, and have 93% of the differences between their lengths. The coordination there is 6.8. So it keeps its phase. It is only metastable, as another film that was found lies 0.95 eV a cell (79 meV per cation) lower in r²SCAN+rVV10, at the same lattice. Of the 48 bonds that that one's middle has as cut, it has broken 6, and it has made 0 new. As vectors they lie 0.58 Å from the crystal's, and have 156% of the differences between their lengths. The coordination there is 6.6. So it has left its phase, as it was cut. Of the compound's crystals that we calculated, each turned and strained to fit, the nearest to its middle is monoclinic (P2₁/c), with the atoms a root-mean-square 0.14 Å off, and the next is non-polar orthorhombic (Pbcn), at 0.31 Å.", "energies": {"about": "The film's energy over that of its crystal and the gases, for the area of its two faces, so it's their mean. The cell takes up 4 H2O, as free molecules at 0 K.", "surface_energy_J_per_m2": {"r²SCAN+rVV10": 0.1, "r²SCAN": 0.056, "PBEsol": -0.019, "LDA": -0.315, "one-shot HSE06": 0.177, "HSE06": 0.172}, "the_compound's_usual_phase": "monoclinic (P2₁/c)", "the_film's_energy_over_that_phase's_crystal_and_the_gases_meV_per_cation": {"r²SCAN+rVV10": 87.6, "r²SCAN": 94.7, "PBEsol": 73.6, "LDA": -30.0, "one-shot HSE06": 144.2, "HSE06": 141.7}, "its_own_crystal's_part_of_that_meV_per_cation": {"r²SCAN+rVV10": 60.9, "r²SCAN": 79.8, "PBEsol": 78.7, "LDA": 54.7, "one-shot HSE06": 96.6, "HSE06": 95.3}, "coverage": "7.74 × (H2O taken up) per nm²", "energy_of_the_change_from_the_bare_film_eV": {"for": "each (H2O taken up)", "r²SCAN+rVV10": -1.25, "r²SCAN": -1.072, "PBEsol": -1.107, "LDA": -1.596, "one-shot HSE06": -0.881, "HSE06": -0.888, "methods_agree_on_the_sign": "yes"}}, "r²SCAN+rVV10_stress": {"about": "The film's stress beyond its crystal's, as the mean of its two faces. It's positive where a face would shrink, and x is along the cell's first axis.", "surface_stress_N_per_m": {"xx": -0.85, "yy": -0.76, "xy": 0.01}}, "levels_eV": {"the_top's_vacuum_over_the_bottom's": {"r²SCAN+rVV10": 1.07, "r²SCAN": 1.07, "PBEsol": 1.1, "LDA": 1.15, "HSE06": 1.07}, "about_the_edges": "Against the vacuum beside each face. The film's own edges are its last filled and first empty levels, wherever in the film they lie. The crystal's edges are those of the bulk, placed by the mean potential at the middle layers' cations, so they leave out surface states and confinement.", "the_film's_own_edges": {"r²SCAN+rVV10": {"top": {"ionisation_energy": 7.08, "electron_affinity": 2.56}, "bottom": {"ionisation_energy": 6.03, "electron_affinity": 1.51}, "gap": 4.52}, "one-shot HSE06": {"top": {"ionisation_energy": 7.83, "electron_affinity": 2.05}, "bottom": {"ionisation_energy": 6.78, "electron_affinity": 1.0}, "gap": 5.78}, "HSE06": {"top": {"ionisation_energy": 7.83, "electron_affinity": 2.15}, "bottom": {"ionisation_energy": 6.76, "electron_affinity": 1.08}, "gap": 5.67}}, "the_crystal's_edges": {"r²SCAN+rVV10": {"top": {"ionisation_energy": 7.3, "electron_affinity": 2.72}, "bottom": {"ionisation_energy": 6.24, "electron_affinity": 1.66}, "gap": 4.58}, "one-shot HSE06": {"top": {"ionisation_energy": 8.02, "electron_affinity": 2.22}, "bottom": {"ionisation_energy": 6.97, "electron_affinity": 1.16}, "gap": 5.8}, "HSE06": {"top": {"ionisation_energy": 8.02, "electron_affinity": 2.31}, "bottom": {"ionisation_energy": 6.95, "electron_affinity": 1.24}, "gap": 5.71}}, "change_in_the_crystal's_ionisation_energy_from_the_bare_film_as_the_faces'_mean": {"r²SCAN+rVV10": -1.35, "one-shot HSE06": -1.35, "HSE06": -1.37, "methods_agree_on_the_sign": "yes"}}, "r²SCAN+rVV10_structure": {"about": "Coordinations are Hoppe's effective ones, with their weighted bond lengths. An anion's charge is Bader's, with its hydrogens'. A face's anions are those down to 1.2 Å under its outer layer of cations.", "space_group_within_0.05_A": "P1", "its_cut_leaves_two_like_faces": true, "the_crystal": {"coordination": 6.7, "bond_A": 2.156, "bader_charge_e": 2.69, "anions": ["8 O on 4 cations at 2.23 Å, -1.34 e"]}, "layers_of_cations_from_the_top": {"coordination": [5.5, 5.9, 6.6, 7.1, 6.7, 7.7], "bond_A": [2.098, 2.12, 2.153, 2.171, 2.153, 2.194], "bader_charge_e": [2.66, 2.67, 2.68, 2.69, 2.68, 2.71]}, "spacings_between_them_A": [2.729, 2.612, 2.596, 2.572, 2.564], "their_changes_from_the_crystal's_percent": [4.9, 0.4, -0.2, -1.1, -1.4], "each_face's_anions_and_any_foreign_ones_inside": {"top": ["2 O on 2 cations at 2.06 Å, -1.31 e", "2 O on 3 cations at 2.16 Å, -1.35 e", "2 OH2 on 1 cation at 2.36 Å, -0.01 e"], "bottom": ["1 O on 3 cations at 2.13 Å, -1.33 e", "1 O on 4 cations at 2.21 Å, -1.33 e", "4 OH on 2 cations at 2.22 Å, -0.68 e"]}, "cell_A": [[5.084, 0.0, 0.0], [0.0, 5.084, 0.0], [0.0, 0.0, 31.2]], "fractional_positions": {"O": "0.7593 0.7041 0.7757; 0.2941 0.2396 0.7757; 0.2558 0.7430 0.7434; 0.7966 0.2017 0.7434; 0.7596 0.6913 0.6819; 0.3071 0.2395 0.6819; 0.2437 0.7553 0.6558; 0.8095 0.1892 0.6553; 0.2545 0.2566 0.5933; 0.7437 0.7454 0.5933; 0.7481 0.2519 0.5749; 0.2457 0.7550 0.5743; 0.2469 0.2545 0.5084; 0.7446 0.7538 0.5083; 0.7467 0.2537 0.4928; 0.2448 0.7547 0.4922; 0.2283 0.2394 0.4242; 0.7622 0.7703 0.4239; 0.7333 0.2650 0.4118; 0.2567 0.7466 0.4106; 0.2625 0.2795 0.3394; 0.7152 0.7450 0.3384; 0.7727 0.2323 0.3312; 0.2053 0.7887 0.3284; 0.1615 0.1993 0.2592; 0.8099 0.8377 0.2576; 0.6540 0.3425 0.2570; 0.3131 0.7042 0.2505", "H": "0.7341 0.8958 0.7750; 0.1023 0.2645 0.7750; 0.9514 0.6803 0.7745; 0.3182 0.0475 0.7745; 0.0223 0.0670 0.2537; 0.5152 0.4656 0.2475; 0.7320 0.7813 0.2311; 0.2366 0.7664 0.2243", "Zr": "0.5260 0.4727 0.7221; 0.0254 0.9734 0.7040; 0.9936 0.4997 0.6256; 0.4990 0.0054 0.6255; 0.4966 0.5034 0.5422; 0.9970 0.0026 0.5415; 0.9950 0.5039 0.4587; 0.4952 0.0055 0.4586; 0.4985 0.5062 0.3767; 0.9937 0.0057 0.3758; 0.4833 0.0230 0.2942; 0.9834 0.5085 0.2939"}}, "notes_on_the_results": {"doubts": ["Any faces with which it leaves its phase are passed over, so its faces needn't be those that it has at other thicknesses.", "The bare film that its change counts from is only metastable, 0.03 J/m² over one that has left the phase, in r²SCAN+rVV10.", "No barrier towards the lower film was calculated, so this one may only rest on a shoulder on the way there."]}, "run_times": ["a crystal's r²SCAN+rVV10 relaxation in VASP, with steps from PET-MAD, 10 runs (12 to 24 atoms): 274 to 1,537 s each on 16 vCPUs (AMD EPYC, Intel Xeon).", "a search of the faces with the learned potential PET-MAD, 5 runs (36 to 48 atoms): 118 to 435 s each on 16 vCPUs (AMD EPYC, Intel Xeon).", "a film's r²SCAN+rVV10 relaxation in VASP, with steps from PET-MAD, 15 runs (36 to 48 atoms): 373 to 2,164 s each on 16 vCPUs (AMD EPYC, Intel Xeon).", "relaxations with the learned potential PET-MAD, 8 runs (36 to 48 atoms): 35 to 168 s each on 8 vCPUs (AMD EPYC, Intel Xeon).", "a film's single points in VASP, in r²SCAN+rVV10, r²SCAN, PBEsol and the LDA, with Bader's charges by critic2, 2 runs (36 to 48 atoms): 507 to 641 s each on 16 vCPUs (AMD EPYC, Intel Xeon).", "a film's one-shot HSE06 single point in VASP, after one in r²SCAN+rVV10, 2 runs (36 to 48 atoms): 411 to 607 s each on 16 vCPUs (AMD EPYC, Intel Xeon).", "a film's HSE06 single point in VASP, after one in r²SCAN+rVV10, 2 runs (36 to 48 atoms): 2,101 to 2,527 s each on 32 vCPUs (AMD EPYC, Intel Xeon).", "a crystal's single points in VASP, in r²SCAN+rVV10, r²SCAN, PBEsol and the LDA, with Bader's charges by critic2 (12 atoms): 151 s on 8 vCPUs (AMD EPYC).", "a crystal's one-shot HSE06 single point in VASP, after one in r²SCAN+rVV10, 3 runs (12 atoms): 97 to 197 s each on 8 vCPUs (AMD EPYC).", "a crystal's HSE06 single point in VASP, after one in r²SCAN+rVV10 (12 atoms): 714 s on 16 vCPUs (AMD EPYC).", "a crystal's single points in VASP, in r²SCAN+rVV10, r²SCAN, PBEsol and the LDA, with Bader's charges by critic2, 2 runs (12 atoms): 155 to 179 s each on 16 vCPUs (AMD EPYC).", "a crystal's HSE06 single point in VASP, after one in r²SCAN+rVV10, 2 runs (12 atoms): 952 to 1,148 s each on 32 vCPUs (AMD EPYC).", "a molecule's r²SCAN+rVV10 relaxation in VASP, and its single points in the other functionals (3 atoms): 457 s on 16 vCPUs (AMD EPYC).", "a crystal's r²SCAN+rVV10 relaxation in VASP, with steps from PET-MAD, 2 runs (12 atoms): 330 to 446 s each on 8 vCPUs (Intel Xeon)."]}